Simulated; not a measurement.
{"formula": "Hf5ZrAl3", "space_group": "P6_3/mcm", "property": "electric field gradients and quadrupole couplings", "method": {"name": "r²SCAN", "program": "dft", "known_error": "In our tests on 74 crystals, 83 quadrupole couplings of various elements lay typically 10% from the measured ones, and within 25% four times in five, though small ones can be far off."}, "notes": ["The gradients are for atoms at rest. Vzz is the tensor's principal value of largest size. A coupling is the size of eQVzz/h, for the isotope's tabulated quadrupole moment Q (Stone, IAEA, INDC(NDS)-0833, 2021). A site's number counts its element's sites in the structure's order.", "Spin–orbit coupling is left out, which can move the gradients at and beside Hf. In our tests it moved some heavy elements' by next to nothing, and Bi's in Bi₂Se₃ by over half."], "caution": "Some of these results are doubtful; see the notes after them.", "values": {"sites": {"Hf1": {"Vzz_1e21_V_per_m2": null}, "Hf2": {"Vzz_1e21_V_per_m2": 13.4, "asymmetry": 0.12, "isotope": "177Hf", "quadrupole_coupling_size_MHz": 1095, "highest_NQR_line_MHz": 234}, "Zr": {"Vzz_1e21_V_per_m2": 2.85, "asymmetry": 0.0, "isotope": "91Zr", "quadrupole_coupling_size_MHz": 12.1, "highest_NQR_line_MHz": 3.64}, "Al": {"Vzz_1e21_V_per_m2": 0.7, "asymmetry": 0.4, "Vzz_axis": "along c (towards a neighbouring Hf)", "isotope": "27Al", "quadrupole_coupling_size_MHz": 2.49, "highest_NQR_line_MHz": 0.725}}}, "structure": {"cell": {"a": 8.366, "c": 5.898}, "sites": [["Hf", "4d", "1/3", "2/3", 0], ["Hf", "6g", 0.333, 0, 0.25], ["Zr", "2b", 0, 0, 0], ["Al", "6g", 0.665, 0, 0.25]], "relaxed_in": "r²SCAN", "starting_structure": "a calculated one from the Alexandria database"}, "ground_state": {"method": "r²SCAN", "program": "dft", "energy_above_hull_meV_per_atom": 44, "magnetic_order": "none"}, "notes_on_the_results": {"notes": ["In 10²¹ V/m², Vzz comes out as +0.52 (asymmetry 0.00) at Hf1. That isn't given as a value, since it changes much with the k-points.", "By Löwdin's projections, Al's p orbital along the axis of Vzz holds 0.82 electrons, and the two across it 0.86 each on average. These counts move charge from anions to cations, so they compare only between sites with like neighbours, and to about 0.03 electron. In our tests an imbalance of under 0.2 electron followed the gradient poorly.", "At Hf2 and Zr, a coarser mesh of k-points may change the gradient by up to a quarter, or by 0.04 × 10²¹ V/m² where it is small."]}, "run_times": {"this_property": ["r²SCAN single point with electric field gradients, 2 runs (18 atoms): 12 s (704 k-points) and 13 s (324 k-points) on 16 vCPUs.", "r²SCAN single point (18 atoms, 324 k-points): 11 s on 16 vCPUs (AMD EPYC).", "Together these used 9.6 vCPU-minutes."]}}